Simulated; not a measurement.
{"formula": "Pd9PtBi2", "space_group": "P4/mmm", "property": "relaxed structure and formation energy", "method": {"name": "r²SCAN", "program": "dft", "known_error": "On alloys and other crystals with few anions or none in our tests, it missed measured formation enthalpies by 0.05 eV per atom and volumes by 1.5% on average. Its competing phases and elements may have used any of our builds. Put on one zero, their energies agreed within 0.13 meV per atom in nine of ten, but about one magnetic run in fifty ended in another state."}, "notes": ["A learned potential took the relaxation's first steps, and DFT finished it. No distortion of lower symmetry was looked for, except any that an order of spins or orbitals brings, so the crystal may be unstable against one.", "The hull is built from a list of measured and predicted phases of these elements, in the same method. Most of those were relaxed by a learned potential and then loosely by DFT, which in a few left the potential's cell as it was.", "In our tests the cohesive energies of 22 transition metals missed by 0.4 eV per atom on average, and a compound carries its elements' errors in proportion.", "Without spin–orbit coupling, which lowers free atoms of Tl, Pb, Bi and Po, the cohesive energy is too high.", "The states at the Fermi level are averaged over about 0.1 eV.", "A label such as Pd1 counts that element's sites, in the structure's order.", "The formation energy is relative to fcc Pd (ferromagnetic in r²SCAN, unlike the real metal; the moments lower that metal by about 10 meV per Pd atom), fcc Pt and rhombohedral Bi.", "Our list of phases has no other structure of this formula, so none was compared."], "values": {"formation_energy_eV_per_atom": -0.164, "energy_above_hull_meV_per_atom": 22, "cohesive_energy_eV_per_atom": 4.09, "band_gap_eV": 0.0, "states_at_fermi_level_per_eV_per_atom": 0.63, "unenhanced_sommerfeld_coefficient_mJ_per_K2_per_mol_of_atoms": 1.49, "density_g_per_cm3": 13.22, "volume_Å3_per_atom": 16.44, "magnetic_order": "none", "formation_energy_with_spin_orbit_eV_per_atom": -0.127, "band_gap_with_spin_orbit_eV": 0.0, "states_at_fermi_level_with_spin_orbit_per_eV_per_atom": 0.68, "dimensions_of_bonding": 3, "is_polar": false, "nearest_neighbours_Å": {"Pd–Pd": 2.78, "Pd–Pt": 2.78, "Pd–Bi": 2.82}, "neighbours": {"Pd1": "8 Pd at 2.78 Å and 4 Pt at 2.86 Å [cuboctahedron]", "Pd2": "8 Pd at 2.86 Å and 4 Bi at 2.95 Å [cuboctahedron]", "Pd3": "8 Pd (4 at 2.86 and 4 at 2.92 Å) and 4 Bi at 2.86 Å [cuboctahedron]", "Pd4": "8 Pd (2 at 2.78, 4 at 2.86 and 2 at 2.92 Å), 2 Pt at 2.78 Å and 2 Bi at 2.82 Å [cuboctahedron]", "Pt": "12 Pd (8 at 2.78 and 4 at 2.86 Å) [cuboctahedron]", "Bi": "12 Pd (4 at 2.82, 4 at 2.86 and 4 at 2.95 Å) [cuboctahedron]"}, "shortest_distances_of_other_pairs_Å": {"Pt–Bi": 3.89}, "lowest_mixture_of_other_formulas": [{"formula": "Pd5Bi", "space_group": "C2/m", "share_of_atoms": 0.667, "formation_energy_eV_per_atom": -0.195, "structure_is_from": "Alexandria"}, {"formula": "Pd3Bi", "space_group": "Pmma", "share_of_atoms": 0.222, "formation_energy_eV_per_atom": -0.239, "structure_is_from": "the Materials Project"}, {"formula": "PdPt3", "space_group": "Cmmm", "share_of_atoms": 0.111, "formation_energy_eV_per_atom": -0.03, "structure_is_from": "Alexandria"}], "energy_above_that_mixture_meV_per_atom": 22}, "structure": {"cell": {"a": 4.043, "c": 12.069}, "sites": [["Pd", "1a", 0, 0, 0], ["Pd", "2e", 0, 0.5, 0.5], ["Pd", "2g", 0, 0, 0.3328], ["Pd", "4i", 0, 0.5, 0.1587], ["Pt", "1c", 0.5, 0.5, 0], ["Bi", "2h", 0.5, 0.5, 0.322]], "relaxed_in": "r²SCAN", "before_relaxation": {"source": "a calculated one from the Alexandria database", "space_group": "P4/mmm", "cell": {"a": 4.072, "c": 12.241}, "sites": [["Pd", "1a", 0, 0, 0], ["Pd", "2e", 0, 0.5, 0.5], ["Pd", "2g", 0, 0, 0.3332], ["Pd", "4i", 0, 0.5, 0.1586], ["Pt", "1c", 0.5, 0.5, 0], ["Bi", "2h", 0.5, 0.5, 0.3223]]}}, "notes_on_the_results": {"notes": ["The values with spin–orbit coupling rest on a further run, with no atom moved. All the others leave it out. In our tests on four compounds of Pb, formation energies lay 0.12 eV per atom below measured enthalpies on average without the coupling, and 0.03 below with it. The coupling's change in the states at the Fermi level is only rough, above all near a band's edge, since its tetrahedra aren't corrected for the bands' curvature. The states vary steeply with energy near the Fermi level, so their average can be far from the density at that level itself.", "The relaxed crystal is itself among the listed phases, one from Alexandria.", "No lower state came from starting with parallel or opposed spins."]}, "run_times": {"relaxation_and_ground_state": ["The learned potential PET-MAD, first guess at the structure, which DFT may not use (12 atoms): 10 s on 4 vCPUs (AMD EPYC).", "r²SCAN single point, 6 runs (12 atoms): from 12 s (144 k-points, light settings) to 24 s (432 k-points) on 4 vCPUs (AMD EPYC), summing to 1.9 min.", "r²SCAN single point, 3 runs (24 atoms, 72 k-points, spin-polarised, light settings): 10 to 18 s each on 16 vCPUs (AMD EPYC), summing to 43 s.", "r²SCAN relaxation (12 atoms, 243 k-points, 5 steps): 9 s on 16 vCPUs (AMD EPYC).", "r²SCAN single point with band energies (12 atoms, 256 k-points, bands at 115 k-points): 11 s on 16 vCPUs (AMD EPYC).", "r²SCAN single point with density of states (12 atoms, 147 k-points, 1,176-point k-mesh for the density of states): 11 s on 16 vCPUs (AMD EPYC).", "r²SCAN+SOC single point with density of states (12 atoms, 147 k-points, 1,176-point k-mesh for the density of states): 35 s on 16 vCPUs (AMD EPYC).", "Together these used 37 vCPU-minutes."]}}